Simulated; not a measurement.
{"formula": "KSrTiBr6", "space_group": "Cc", "property": "effective masses", "method": {"name": "r²SCAN+U+rVV10 without spin–orbit coupling or phonons, as the bare bands' conductivity masses, averaged over each edge's carriers at 300 K", "program": "The DFT code and BoltzTraP2 26.3.1"}, "notes": ["A carrier's mass is the harmonic mean over directions.", "The distance to the next band is the least at one k-point, among the states within 0.1 eV of the edge.", "A density-of-states mass is that of one band with both spins which would hold as many carriers.", "The moments are held in their order, which a real crystal may have lost at 300 K. Another order, even of nearly the same energy, can halve or double a heavy mass.", "Values are capped at 50 mₑ. A heavier mass is only rough, and the interpolation's noise can make it far too light.", "These masses can depend strongly on the U, and with the same U two codes differed by a quarter in one of our tests. Real carriers in such a crystal may hop as small polarons, which are left out.", "Coordinates of k are in the reciprocal axes of the conventional cell.", "The remaining notes are on the crystal's structure and ground state.", "In our tests on five chlorides and bromides, the gap in r²SCAN with a U was up to 1.5 eV too narrow.", "r²SCAN+U+rVV10 can choose the wrong magnetic order, or give one to a crystal that really has none.", "A U can give moments to a compound with one d electron that really has none, as it does the metal SrVO₃, and VO₂, whose ions really pair.", "With a U, an order of the d orbitals can distort a crystal far more than it really does."], "caution": "Some of these results are doubtful; see the notes after them.", "structure": {"cell": {"a": 7.225, "b": 12.719, "c": 12.039, "beta": 90.29}, "sites": [["K", "4a", 0, 0.0008, 0], ["Sr", "4a", 0.0039, 0.3344, 0.3029], ["Ti", "4a", 0.0039, 0.3329, 0.8562], ["Br", "4a", 0.0899, 0.1644, 0.7415], ["Br", "4a", 0.2036, 0.4591, 0.7381], ["Br", "4a", 0.206, 0.1296, 0.2394], ["Br", "4a", 0.2797, 0.2856, 0.9836], ["Br", "4a", 0.295, 0.2788, 0.4853], ["Br", "4a", 0.4366, 0.0045, 0.4822]], "relaxed_in": "r²SCAN+U+rVV10 (U = 1.4 eV on Ti)", "starting_structure": "a calculated one from the Alexandria database"}, "values": {"electron_mass_mₑ": 14, "electron_masses_by_direction_mₑ": {"along a": 6.8, "along b": 20, "along c": "over 50"}, "electron_density_of_states_mass_mₑ": 8.8, "effective_density_of_conduction_states_at_300_K_per_cm3": 6.5e+20, "conduction_bottom_at": "zone-boundary point k = (0, 1, 0)", "distance_to_the_next_conduction_band_of_its_spin_eV": 0.0, "distance_to_the_conduction_bottom_of_the_other_spin_eV": 0.67, "hole_mass_mₑ": 12, "hole_masses_by_direction_mₑ": {"along b": 8.7, "at 9° from the normal to the ab plane": 10, "at 9° from a": 27}, "hole_density_of_states_mass_mₑ": 5.5, "effective_density_of_valence_states_at_300_K_per_cm3": 3.2e+20, "valence_top_at": "zone-boundary point k = (0, 1, 0)", "distance_to_the_next_valence_band_of_its_spin_eV": 0.0, "distance_to_the_valence_top_of_the_other_spin_eV": 1.02}, "ground_state": {"method": "r²SCAN+U+rVV10", "program": "dft", "energy_above_hull_meV_per_atom": 37, "magnetic_order": "ferromagnetic", "kind_of_order_is_decided_in_this_method": false}, "notes_on_the_results": {"notes": ["Electrons, whose edge lies at the zone-boundary point k = (0, 1, 0): 6.78 mₑ along a, 20.5 along b and 73 along c, with a harmonic mean of 14.3. Their density-of-states mass, that of one band with both spins which would hold as many carriers as all their valleys do, is 8.77 mₑ. At the edge's own wavevector, the next band of its spin lies 0.04 eV higher. Among the states within 0.1 eV of the edge, that vertical distance falls to zero. The other spin's edge lies about 0.67 eV higher.", "The remaining notes are on the crystal's structure and ground state.", "The crystal's relaxation moved far from the starting structure.", "The crystal's relaxation began in space group P-31c with 18 atoms in the primitive cell, and didn't keep that symmetry.", "The magnetic order is undecided, since the lowest states are too close to rank with confidence. The spins lie 7.2 Å or more apart and hardly couple, so they would be paramagnetic at all but the lowest temperatures.", "The gap depends on the order: in r²SCAN+U+rVV10 and on the same k-points, another state, with opposed spins and no net moment, has a gap that is 0.06 eV wider."], "on_the_method": {"known_error": "We have no test on magnets or on bands as narrow as its electrons' and holes', whose masses depend strongly on the functional and the U, and whose real carriers often hop as small polarons."}}, "run_times": {"this_property": ["r²SCAN+U+rVV10 single point with band energies, 6 runs (18 atoms, 80 k-points, spin-polarised): from 34 s (bands at 1 k-point) to 6.3 min (bands at 320 k-points) on 16 vCPUs (Intel Xeon), summing to 16 min.", "BoltzTraP2, band interpolation and Boltzmann transport (18 atoms, 6 bands, 285 irreducible k-points): 3 s on 4 vCPUs (AMD EPYC).", "Together these used 4.2 vCPU-hours."]}}